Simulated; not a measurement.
{"material": "amorphous Ta₅₈Si₁₉Ti₁₆Hf₇ oxide", "nominal_atomic_percent": {"Hf": 2.13, "O": 69.6, "Si": 5.78, "Ta": 17.63, "Ti": 4.86}, "how_its_cells_were_made": "The learned potential PET-MAD-S 1.6 cooled 6 melts of about 102 atoms (starting temperature 3900 to 4500 K) at 86 to 99 K/ps, with its pressure corrected to DFT's, to 45% of their starting temperature, and then to 300 K in a few ps. VASP, in r²SCAN+rVV10 without spin, then relaxed each glass's atoms and volume at 0 K. Springs kept the hot anions from pairing. So fast a quench leaves more disorder than a real glass has, and the composition may really crystallise or unmix.", "cell": "Number 1 of 6. One cell's values scatter about the glass's.", "atoms_in_the_cell": {"Hf": 2, "O": 71, "Si": 6, "Ta": 18, "Ti": 5}, "structure": {"method": "A learned potential's quench, last relaxed in r²SCAN+rVV10 by our DFT code.", "cubic_cell_side_angstrom": 11.158, "positions_angstrom": {"Hf": [[7.4, 0.94, 2.02], [10.73, 6.33, 7.38]], "O": [[5.48, 0.65, 10.15], [4.21, 4.68, 7.54], [7.9, 0.95, 8.85], [6.11, 2.2, 3.14], [7.17, 4.72, 3.02], [3.61, 2.24, 1.38], [6.46, 2.54, 0.7], [6.57, 5.91, 8.63], [1.61, 11.11, 3.32], [4.66, 4.26, 3.46], [9.59, 2.4, 7.47], [8.99, 7.11, 6.54], [10.84, 2.67, 4.7], [8.03, 0.66, 0.13], [7.9, 9.28, 5.27], [8.04, 6.92, 4.07], [0.74, 8.32, 2.71], [2.43, 8.17, 4.43], [6.03, 10.58, 2.03], [4.85, 3.0, 5.65], [2.32, 4.73, 0.19], [10.47, 4.33, 10.82], [0.52, 10.65, 9.62], [6.41, 7.68, 6.22], [9.18, 7.05, 9.34], [0.58, 3.26, 8.54], [0.57, 0.82, 6.96], [4.7, 8.16, 3.23], [11.01, 4.65, 6.33], [4.05, 6.66, 5.6], [6.54, 0.14, 6.55], [10.35, 1.66, 10.3], [2.03, 8.7, 10.86], [0.63, 2.64, 1.94], [2.19, 3.1, 6.36], [9.06, 9.45, 10.27], [4.85, 9.92, 8.56], [2.24, 9.08, 8.19], [9.49, 7.74, 1.89], [8.99, 0.44, 5.59], [11.12, 9.66, 0.68], [8.44, 10.82, 3.12], [3.25, 6.52, 1.89], [6.91, 7.59, 1.69], [0.3, 6.93, 0.57], [1.47, 9.67, 6.01], [9.69, 10.65, 8.07], [2.63, 2.27, 3.75], [9.49, 4.87, 8.42], [3.84, 1.26, 8.12], [10.38, 9.69, 4.52], [9.85, 5.03, 2.69], [8.06, 5.68, 0.39], [3.08, 10.62, 10.06], [5.11, 3.21, 9.54], [8.06, 3.51, 9.85], [7.71, 2.75, 5.4], [6.49, 2.49, 7.74], [0.8, 6.14, 9.0], [2.39, 5.21, 4.18], [4.9, 4.86, 0.74], [8.92, 2.27, 2.49], [4.82, 8.84, 0.01], [10.76, 8.52, 7.7], [4.17, 7.53, 7.96], [3.62, 6.71, 10.36], [4.32, 9.42, 6.01], [1.71, 0.31, 0.76], [1.39, 6.92, 6.57], [6.36, 5.16, 5.79], [7.32, 9.02, 8.16]], "Si": [[1.34, 10.19, 10.97], [10.94, 8.22, 1.41], [8.9, 10.36, 4.56], [7.9, 7.62, 5.49], [3.56, 5.75, 0.5], [4.26, 0.16, 9.23]], "Ta": [[8.3, 6.26, 2.26], [8.03, 1.49, 6.82], [6.42, 3.78, 4.5], [5.94, 9.6, 6.9], [10.35, 3.25, 3.0], [0.31, 2.86, 6.63], [2.79, 8.11, 6.48], [3.15, 3.62, 4.81], [3.56, 8.55, 9.72], [6.63, 2.17, 9.91], [1.04, 9.57, 4.09], [9.31, 0.14, 9.95], [5.06, 3.27, 1.77], [8.12, 5.5, 9.65], [0.51, 10.26, 7.72], [0.73, 5.5, 10.68], [5.32, 6.11, 7.12], [5.57, 8.82, 1.74]], "Ti": [[10.13, 3.2, 9.31], [3.41, 6.79, 3.73], [4.68, 2.87, 7.73], [9.03, 8.74, 8.59], [2.0, 1.45, 2.1]]}}, "density": {"method": "The volume that VASP's r²SCAN+rVV10 gave after the learned potential's quench.", "known_error": "It was 4% from the measured density (root mean square) in 45 oxide glasses and dense films.", "g_per_cm3": 6.16}, "thermal_conductivity": {"method": "Calculated by the harmonic theory of Allen and Feldman, in r²SCAN+rVV10 without spin, by our plane-wave PAW DFT code. That relaxed the cell's atoms again at its volume, to 0.003 eV/Å, and found its force constants by perturbation theory, at 500 eV and Γ. They were interpolated to 4×4×4 wavevectors, with the long-ranged forces of the Born charges. A mode's diffusivity sums its couplings to the others by the heat flux, and we gave that sum's delta function a Gaussian's standard deviation of 1.1 meV, which is four spacings of the lower half of the modes. The modes have Bose–Einstein statistics, and the structure is frozen at every temperature. Anharmonicity, the long free paths of sound waves, any electrons' heat and a film's interfaces are left out.", "known_error": "It usually reads low, and it failed its check on films. For about 55 bulk oxide glasses at room temperature, it gave a median 0.8 of the measured value, and 0.65 to 1.1 for eight in ten. About a quarter of those were measured as diffusivities, which we multiplied by our own heat capacities. For 19 oxide and nitride films the median was 0.8 too, but that range was 0.5 to 1.6, and it predicted the changes between one laboratory's films no better than assuming none. In–Zn and In–Ga–Zn oxides read 0.45 to 0.75, and no oxide of Hf or Zr could be checked. Other temperatures are nearly unchecked, and the cold values can be much lower still, as Si₃N₄'s was at 100 K.", "at_300_k_w_per_m_k": 0.75, "along_x_y_and_z_at_300_k_w_per_m_k": [0.707, 0.771, 0.771], "by_temperature_w_per_m_k": {"100 K": 0.39, "150 K": 0.524, "200 K": 0.621, "250 K": 0.694, "300 K": 0.75, "400 K": 0.825, "500 K": 0.87, "600 K": 0.899}}, "dielectric_response": {"method": "Perturbation theory in r²SCAN+rVV10 by our DFT code, on a shifted 2×2×2 mesh, with the ions' part from the harmonic modes at Γ. One soft mode can dominate that part in a cell.", "known_error": "These weren't themselves checked against measurements. In 356 oxide cells both constants were a median 2% above those of a method in VASP, whose static constant erred by about 25% against measured oxides. That one was 1.6 to 1.8 times too high for five of nine films with much La or Zr, and only 0.4 to 0.6 of the four highest measured constants, those of Nb₂O₅, SrTa₂O₆, LaLuO₃ and a bismuth borate.", "electronic_dielectric_constant": 4.01, "static_dielectric_constant": 17.8, "mean_born_charges_e": {"Hf": 5.76, "O": -2.38, "Si": 4.02, "Ta": 6.0, "Ti": 5.1}}, "run_times": ["r²SCAN+rVV10 relaxation, perturbation theory with a field and Allen–Feldman sums in our DFT code (102 atoms): 599 s on 16 vCPUs (AMD EPYC)."]}